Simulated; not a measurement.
{"series": "Ions by the loss of OMe from NbO(OMe)ₙ, in the gas", "what_changes": "the number of OMe ligands, n", "about": "These values are gathered from the members' own records, and the series may have further members that aren't given here. A pair of members is compared in the methods that have both. The methods disagree on it if two put it in opposite orders, each by more than any stated margin, and it's otherwise too close to tell if one is within that margin. Signs are counted likewise. A percentage is null where the mean size is within the margin. Agreement between methods doesn't show that they're right.", "quantities": [{"quantity": "the threshold at 0 K of dissociative attachment, with the electron on what is lost, in eV", "methods_and_checks": ["A threshold is the least energy that an electron has to bring for the parts at rest, with no barrier or resonance calculated, and a negative one means that the step gives out energy. Single points in PySCF, in a triple-zeta basis with diffuse functions (quadruple zeta for CCSD(T)), on ωB97X-D3(BJ) structures, with a shared spin–orbit shift and, unless the value is vertical, zero-point energy. A member may never have been made. Each ion has the lowest form that any start reached. Other isomers weren't searched for, and may lie lower. Thresholds of attachment aren't checked against measurements."], "members": [{"member": "e⁻ + NbO(OMe) → NbO + OCH3⁻", "ωB97M-V": 2.71, "PBE0-D3(BJ)": 2.59, "r²SCAN-D4": 2.69, "B2GP-PLYP-D3(BJ)": 2.76, "CCSD(T)": 2.69}, {"member": "e⁻ + NbO(OMe)2 → NbO(OMe) + OCH3⁻", "ωB97M-V": 3.38, "PBE0-D3(BJ)": 3.32, "r²SCAN-D4": 3.33, "B2GP-PLYP-D3(BJ)": 3.49, "CCSD(T)": 3.49}, {"member": "e⁻ + NbO(OMe)3 → NbO(OMe)2 + OCH3⁻", "ωB97M-V": 3.06, "PBE0-D3(BJ)": 3.06, "r²SCAN-D4": 3.09, "B2GP-PLYP-D3(BJ)": 3.19}], "agreement": {"margin": 0.05, "all methods": {"on_each_member's_sign": {"agree": 3, "disagree": 0}, "on_each_pair's_order": {"agree": 3, "disagree": 0}}, "PBE0-D3(BJ) against ωB97M-V": {"on_each_member's_sign": {"agree": 3, "disagree": 0}, "on_each_pair's_order": {"agree": 3, "disagree": 0}, "mean_difference": -0.06, "mean_absolute_difference_as_percent_of_the_mean_size": 2.0, "mean_absolute_difference_in_changes_between_members_as_percent_of_their_mean_size": 17.9}, "r²SCAN-D4 against ωB97M-V": {"on_each_member's_sign": {"agree": 3, "disagree": 0}, "on_each_pair's_order": {"agree": 3, "disagree": 0}, "mean_difference": -0.0133, "mean_absolute_difference_as_percent_of_the_mean_size": 1.1, "mean_absolute_difference_in_changes_between_members_as_percent_of_their_mean_size": 11.9}, "B2GP-PLYP-D3(BJ) against ωB97M-V": {"on_each_member's_sign": {"agree": 3, "disagree": 0}, "on_each_pair's_order": {"agree": 3, "disagree": 0}, "mean_difference": 0.0967, "mean_absolute_difference_as_percent_of_the_mean_size": 3.2, "mean_absolute_difference_in_changes_between_members_as_percent_of_their_mean_size": 11.9}, "CCSD(T) against ωB97M-V": {"on_each_member's_sign": {"agree": 2, "disagree": 0}, "on_each_pair's_order": {"agree": 1, "disagree": 0}, "mean_difference": 0.045, "mean_absolute_difference_as_percent_of_the_mean_size": 2.1, "mean_absolute_difference_in_changes_between_members_as_percent_of_their_mean_size": 19.4}}}, {"quantity": "the threshold at 0 K of dissociative ionisation, in eV", "methods_and_checks": ["A threshold is the least energy that an electron has to bring for the parts at rest, with no barrier or resonance calculated, and a negative one means that the step gives out energy. Single points in PySCF, in a triple-zeta basis with diffuse functions (quadruple zeta for CCSD(T)), on ωB97X-D3(BJ) structures, with a shared spin–orbit shift and, unless the value is vertical, zero-point energy. A member may never have been made. Each ion has the lowest form that any start reached. Other isomers weren't searched for, and may lie lower. The check that follows covers only the members that are marked as within it. On 16 measured thresholds of dissociative ionisation (of halomethanes, three hydrides and three carbonyls), ωB97M-V is off by a mean of 0.25 eV (2.1%), which passes the limit of 3% that was set beforehand, as do its trends."], "members": [{"member": "e⁻ + NbO(OMe) → NbO⁺ + OCH3 + 2 e⁻", "ωB97M-V": 11.15, "PBE0-D3(BJ)": 11.23, "r²SCAN-D4": 11.55, "B2GP-PLYP-D3(BJ)": 11.37, "CCSD(T)": 11.42}, {"member": "e⁻ + NbO(OMe)2 → NbO(OMe)⁺ + OCH3 + 2 e⁻", "ωB97M-V": 11.82, "PBE0-D3(BJ)": 11.68, "r²SCAN-D4": 11.65, "B2GP-PLYP-D3(BJ)": 11.81, "CCSD(T)": 11.91}, {"member": "e⁻ + NbO(OMe)3 → NbO(OMe)2⁺ + OCH3 + 2 e⁻", "ωB97M-V": 11.68, "PBE0-D3(BJ)": 11.53, "r²SCAN-D4": 11.48, "B2GP-PLYP-D3(BJ)": 11.66}], "agreement": {"margin": 0.05, "all methods": {"on_each_member's_sign": {"agree": 3, "disagree": 0}, "on_each_pair's_order": {"agree": 2, "disagree": 1}}, "PBE0-D3(BJ) against ωB97M-V": {"on_each_member's_sign": {"agree": 3, "disagree": 0}, "on_each_pair's_order": {"agree": 3, "disagree": 0}, "mean_difference": -0.07, "mean_absolute_difference_as_percent_of_the_mean_size": 1.1, "mean_absolute_difference_in_changes_between_members_as_percent_of_their_mean_size": 34.3}, "r²SCAN-D4 against ωB97M-V": {"on_each_member's_sign": {"agree": 3, "disagree": 0}, "on_each_pair's_order": {"agree": 2, "disagree": 1}, "mean_difference": 0.01, "mean_absolute_difference_as_percent_of_the_mean_size": 2.2, "mean_absolute_difference_in_changes_between_members_as_percent_of_their_mean_size": 89.6}, "B2GP-PLYP-D3(BJ) against ωB97M-V": {"on_each_member's_sign": {"agree": 3, "disagree": 0}, "on_each_pair's_order": {"agree": 3, "disagree": 0}, "mean_difference": 0.0633, "mean_absolute_difference_as_percent_of_the_mean_size": 0.7, "mean_absolute_difference_in_changes_between_members_as_percent_of_their_mean_size": 35.8}, "CCSD(T) against ωB97M-V": {"on_each_member's_sign": {"agree": 2, "disagree": 0}, "on_each_pair's_order": {"agree": 1, "disagree": 0}, "mean_difference": 0.18, "mean_absolute_difference_as_percent_of_the_mean_size": 1.6, "mean_absolute_difference_in_changes_between_members_as_percent_of_their_mean_size": 26.9}}}, {"quantity": "the threshold at 0 K of dissociative attachment, with the electron on what remains, in eV", "methods_and_checks": ["A threshold is the least energy that an electron has to bring for the parts at rest, with no barrier or resonance calculated, and a negative one means that the step gives out energy. Single points in PySCF, in a triple-zeta basis with diffuse functions (quadruple zeta for CCSD(T)), on ωB97X-D3(BJ) structures, with a shared spin–orbit shift and, unless the value is vertical, zero-point energy. A member may never have been made. Each ion has the lowest form that any start reached. Other isomers weren't searched for, and may lie lower. Thresholds of attachment aren't checked against measurements."], "members": [{"member": "e⁻ + NbO(OMe) → NbO⁻ + OCH3", "note": "In the reference determinant of B2GP-PLYP-D3(BJ), NbO⁻ is a mixture of spins (⟨S²⟩ is 2.24, against 2.00 for a pure triplet), which makes B2GP-PLYP-D3(BJ) less sure.", "ωB97M-V": 3.01, "PBE0-D3(BJ)": 3.04, "r²SCAN-D4": 3.21, "B2GP-PLYP-D3(BJ)": 3.24, "CCSD(T)": 2.97}, {"member": "e⁻ + NbO(OMe)2 → NbO(OMe)⁻ + OCH3", "note": "The doublet of NbO(OMe)⁻ lies too close to its quartet to be sure of its spin.", "ωB97M-V": 3.79, "PBE0-D3(BJ)": 3.61, "r²SCAN-D4": 3.68, "B2GP-PLYP-D3(BJ)": 4.04, "CCSD(T)": 3.95}, {"member": "e⁻ + NbO(OMe)3 → NbO(OMe)2⁻ + OCH3", "ωB97M-V": 3.65, "PBE0-D3(BJ)": 3.71, "r²SCAN-D4": 3.79, "B2GP-PLYP-D3(BJ)": 3.87}], "agreement": {"margin": 0.05, "all methods": {"on_each_member's_sign": {"agree": 3, "disagree": 0}, "on_each_pair's_order": {"agree": 2, "disagree": 1}}, "PBE0-D3(BJ) against ωB97M-V": {"on_each_member's_sign": {"agree": 3, "disagree": 0}, "on_each_pair's_order": {"agree": 2, "disagree": 1}, "mean_difference": -0.03, "mean_absolute_difference_as_percent_of_the_mean_size": 2.6, "mean_absolute_difference_in_changes_between_members_as_percent_of_their_mean_size": 30.8}, "r²SCAN-D4 against ωB97M-V": {"on_each_member's_sign": {"agree": 3, "disagree": 0}, "on_each_pair's_order": {"agree": 2, "disagree": 1}, "mean_difference": 0.0767, "mean_absolute_difference_as_percent_of_the_mean_size": 4.3, "mean_absolute_difference_in_changes_between_members_as_percent_of_their_mean_size": 39.7}, "B2GP-PLYP-D3(BJ) against ωB97M-V": {"on_each_member's_sign": {"agree": 3, "disagree": 0}, "on_each_pair's_order": {"agree": 3, "disagree": 0}, "mean_difference": 0.233, "mean_absolute_difference_as_percent_of_the_mean_size": 6.7, "mean_absolute_difference_in_changes_between_members_as_percent_of_their_mean_size": 3.8}, "CCSD(T) against ωB97M-V": {"on_each_member's_sign": {"agree": 2, "disagree": 0}, "on_each_pair's_order": {"agree": 1, "disagree": 0}, "mean_difference": 0.06, "mean_absolute_difference_as_percent_of_the_mean_size": 2.9, "mean_absolute_difference_in_changes_between_members_as_percent_of_their_mean_size": 25.6}}}]}